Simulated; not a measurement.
{"formula": "Sc5MgZn6", "space_group": "Immm", "property": "optical response and colour of a metal", "method": {"name": "r²SCAN", "program": "dft", "known_error": "In our tests on 21 metals, its reflectance near 633 nm missed the measured one by 4 percentage points in the median, but by 19 to 28 in copper, TiN and AuAl₂, and in an earlier test by 38 in VN."}, "notes": ["The spectrum is that of independent particles, without local fields or spin–orbit coupling. The free electrons' damping isn't calculated, but taken as 0.1 eV. The transitions between bands are smeared by 0.1 eV, and their lifetimes, which would smooth peaks and dips, are left out.", "A reflectance is a flat surface's at normal incidence, and the colour is that of its mirror reflection in daylight. They and ε are means over polarisations. The film is free-standing and has that mean ε, and the sunlight is AM1.5G. The sphere is far smaller than the wavelength, and a value for a range is a mean over photon energy.", "The lowest plasmon is taken as the first energy at which ε₁ rises through zero with an ε₂ under 2, or under 5 if that zero is sharp. The strongest peak of energy loss can lie far higher. Over 8 eV ε₁ often grazes zero, so the plasmon can be many eV wide, and another zero could have counted. Its energy hasn't been tested against measurement."], "values": {"unscreened_plasma_energy_of_free_electrons_eV": 3.56, "least_unscreened_plasma_energy_over_polarisations_eV": 3.05, "polarisation_of_plasmon_and_onset": "along c", "lowest_plasmon_eV": 13.4, "interband_onset_eV": null, "reflectance_percent": {"450 nm": 47, "550 nm": 49, "633 nm": 48, "650 nm": 47}, "permittivity_at_633_nm": {"ε1": 2.9, "ε2": 16}, "interband_ε2": {"0.5 eV": 69, "0.75 eV": 23, "1 eV": 13, "1.25 eV": 15, "1.5 eV": 15, "2 eV": 16, "3 eV": 12, "5 eV": 9.3}, "colour_CIELAB": {"L*": 75, "a*": -1, "b*": 2, "C*": 2}, "sunlight_absorbed_by_an_opaque_piece_percent": 45, "daylight_through_a_10_nm_film_percent": 28, "width_of_hyperbolic_range_eV": 0.0, "absorption_of_a_small_sphere_in_water_um2_per_um3": {"400 to 700 nm": 17, "700 to 1350 nm": 8.5}, "mean_interband_ε2_from_800_to_2500_nm": 21}, "structure": {"cell": {"a": 4.666, "b": 6.668, "c": 14.056}, "sites": [["Sc", "2a", 0, 0, 0], ["Sc", "4i", 0, 0, 0.3354], ["Sc", "4j", 0.5, 0, 0.1683], ["Mg", "2d", 0.5, 0, 0.5], ["Zn", "4h", 0, 0.2461, 0.5], ["Zn", "8l", 0, 0.2534, 0.1657]], "relaxed_in": "r²SCAN", "starting_structure": "a calculated one from the Alexandria database"}, "ground_state": {"method": "r²SCAN", "program": "dft", "energy_above_hull_meV_per_atom": 12, "magnetic_order": "none"}, "notes_on_the_results": {"notes": ["The free electrons' plasma energy is 3.56 eV (3.7 along a, 3.0 along b and 3.9 along c). The plasmon is given for light polarised along c, where the crystal conducts best. That polarisation's ε₁ first rises through zero at 1.78 eV, but with an ε₂ of 15 that is too damped to count as a plasmon. The lowest zero that is sharp, or has little loss, is the plasmon at 13.40 eV.", "Up to 8 eV, the mean ε₂ of the transitions between bands has local peaks of 17 at 2.1 eV and 11 at 4.6 eV. For light polarised along c, the ε₂ of the transitions between bands is already over 1 at 0.3 eV, the lowest energy that is looked at, so no onset is given. A clear window, in which it stays under 1 just above the plasmon, is looked for only where the plasmon lies under 5 eV.", "At 633 nm, depending on the polarisation, it reflects 49% along a, 48% along b and 47% along c, a contrast of 2 points.", "Between 0.5 and 5 eV, a small sphere of it in water absorbs with its most prominent peak at 4.04 eV, where its cross-section for each volume is 48 μm² per μm³ and ε is −0.52 + 7.6i for the polarisation that absorbs most. The sphere's plasmon needs ε₁ near −3.5 and a small ε₂.", "From 2.47 eV to 3.02 eV, ε₁ is negative for one polarisation and positive for another, and that is the widest of several such stretches. But to count as hyperbolic it has to be larger in size than ε₂ in both, and no such range is 0.05 eV wide. Within that stretch it comes nearest at 2.73 eV, where ε is −1.1 + 14i along a, −0.11 + 13i along b and 1.1 + 13i along c."]}, "run_times": {"this_property": ["r²SCAN single point with independent-particle optics (12 atoms, 320 k-points, 160-point k-mesh for the optics, 159 bands, k·p interpolation between the k-points): 2.1 min on 4 vCPUs (AMD EPYC)."]}}